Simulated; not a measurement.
{"formula": "WMo", "space_group": "Fd-3m", "property": "core-level shift in X-ray photoemission", "of": {"line": "Mo 3d", "reference": "molybdenum, in space group 229"}, "method": {"name": "r²SCAN without spin–orbit coupling, with a core electron lifted to the Fermi level on one atom in a supercell of 32 atoms, and the valence electrons relaxed (ΔSCF). Our own script subtracts the reference crystal's result", "program": "VASP 6.6.1", "known_error": "In our tests on 43 lines of metals it missed the measured shifts by 0.3 eV on average, and Pd's and Pt's in intermetallics were about 0.6 too high."}, "notes": ["A positive shift is a higher binding energy than the reference's. The initial-state part is from the level's depth in the ground state, and the screening part is positive where the hole is screened less well than in the reference. Satellites, vibrations and surfaces are left out.", "The level's depth is from the crystal's own cell, and the screening part from two runs of the supercell with the same settings, with the hole and without. There the hole's atom is a species of its own, and the others may have softer PAW files.", "The reference was calculated at its measured structure."], "values": {"binding_energy_from_the_fermi_level_eV": 227.9, "binding_energy_shift_eV": 0.0, "initial_state_part_eV": 0.04, "screening_part_eV": -0.03, "counted_from": "the Fermi level", "reference_counted_from": "the Fermi level"}, "structure": {"origin_choice": 2, "cell": {"a": 6.32}, "sites": [["W", "8a", 0.125, 0.125, 0.125], ["Mo", "8b", 0.375, 0.375, 0.375]], "relaxed_in": "r²SCAN", "starting_structure": "an ordered model of a disordered alloy, made by putting other elements into a structure from the Materials Project or the Crystallography Open Database and relaxing it with the learned potential PET-OMat"}, "ground_state": {"method": "r²SCAN", "program": "our DFT code", "energy_above_hull_meV_per_atom": 7, "magnetic_order": "none"}, "notes_on_the_results": {"notes": ["The remaining notes are on the crystal's structure and ground state.", "The crystal lies 7 meV per atom above another structure of this formula, one from OQMD in space group Pm-3m."]}, "run_times": {"this_property": ["VASP, r²SCAN ground state with its core levels, 2 runs: 26 s (1 atom, 24×24×24 k-mesh) and 44 s (4 atoms, 15×15×15 k-mesh) on 16 vCPUs (AMD EPYC).", "VASP, r²SCAN ΔSCF core-level binding energy from a ground state and a core-hole run, 2 runs (4×4×4 k-mesh): 4.3 min (27 atoms) and 5.5 min (32 atoms) on 16 vCPUs (AMD EPYC).", "Together these used 2.9 vCPU-hours.", "Its runs, timed or not, include those on its reference."]}}